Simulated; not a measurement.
{"material": "amorphous As₄₆Se₁₉Te₁₉S₁₆", "family": "infrared chalcogenide glasses", "design": {"base": "As", "second": "S", "second_percent": 16, "third": "Te", "third_percent": 19, "fourth": "Se", "fourth_percent": 19}, "nominal_atomic_percent": {"As": 46.0, "S": 16.0, "Se": 19.0, "Te": 19.0}, "method": "A learned potential (a NEP) cooled 6 melts of about 100 atoms (starting temperature 1200 K) at 0.7 K/ps, under 0.3 GPa, and another, PET-MAD, annealed them. r²SCAN+rVV10 then relaxed each glass's atoms and volume at 0 K. The melts were cooled under a load, which was chosen to bring six trial glasses near their measured densities. So fast a quench leaves more disorder than a real glass has, and the composition may really crystallise or unmix. VASP then calculated the cells in r²SCAN+rVV10 at one k-point, without spin. A cell counts as relaxed if no force is over 0.15 eV/Å. A learned potential proposes how the ions follow a strain or a field, and directions in which it slides are pinned. That can leave one cell's modulus a fifth too high. The moduli are Voigt's averages, an upper bound. Neighbours are counted within 0.4 Å of the sum of their covalent radii but not across four-membered rings, and their means are over the atoms. The mean bond length averages each kind of bond's median. The formation energy is from the elements' crystals and molecules, whose runs had their own cutoff and k-meshes, with no correction. The electrons' responses are plain r²SCAN's. The spectrum is of independent electrons on a finer mesh, with the empty bands raised by HSE06's shift. Tauc's line is fitted where α is 100,000 to 400,000 per cm. The index is at 1550 nm, from that spectrum alone. The index leaves out the defects' absorption, below the Tauc gap or under 0.25 eV in r²SCAN. A nearly gapless cell's index can be a fifth from the others'.", "check_against_measurements": {"summary": "Against measurements on chalcogenide films and glasses, this method's mean error, and its root-mean-square error in a change, were: density 3% low and 4% (32 cases, and 1 with no value); Young's modulus 14% low and 20% (32 cases); index 7% high and 11% (18 cases); dielectric constant κ 4% high and 24% (8 cases, and 2 with no value); Tauc gap 22% low and 29% (27 cases). Over amorphous materials of all sorts, they were 1% high and 2% for 50 bond lengths, and 1% high and 13% for 53 coordination numbers. Between like materials the Tauc gap did no better than predicting no change. There were too few cases to judge dielectric constant κ. No formation energy or thermal conductivity was compared.", "properties": {"density": {"bar": "met", "least_change_taken_as_resolved": "10%"}, "Young's modulus": {"bar": "missed, with an error in a change of 20%, against a bar of 13% and 44% for predicting no change", "least_change_taken_as_resolved": "22%"}, "refractive index": {"bar": "missed, with an error in a change of 11%, against a bar of 3.5% and 22% for predicting no change", "least_change_taken_as_resolved": "13%"}, "mean bond length": {"bar": "missed, with an error in a change of 2.7% among films, against a bar of 2% and 22% for predicting no change", "least_change_taken_as_resolved": "4%"}, "mean coordination number": {"bar": "missed, with an error in a change of 13% (15% among films), against a bar of 10% and 69% for predicting no change", "least_change_taken_as_resolved": "17%"}}, "failed": {"Tauc gap, between like materials": "an error in a change of 29%, against a bar of 9% and 24% for predicting no change"}}, "remarks": ["Tauc's line is fitted to the cells' mean r²SCAN spectrum of independent electrons, raised by that much, where α is 100,000 to 400,000 cm⁻¹."], "density_g_per_cm3": {"mean": 4.466, "standard_error": 0.02, "cells": 6}, "youngs_modulus_gpa": {"mean": 16.501, "standard_error": 0.996, "cells": 6}, "refractive_index": {"mean": 3.121, "standard_error": 0.014, "cells": 4}, "static_dielectric_constant": {"mean": 12.596, "standard_error": 0.328, "cells": 4}, "tauc_gap_ev": {"mean": 1.294, "standard_error": 0.041, "cells": 4}, "mean_coordination": {"mean": 2.47, "standard_error": 0.004, "cells": 6}, "mean_bond_length_angstrom": {"mean": 2.466, "standard_error": 0.001, "cells": 6}, "formation_energy_ev_per_atom": {"mean": 0.018, "standard_error": 0.001, "cells": 6}, "reuss_lower_bound_on_youngs_modulus_gpa": 14.63, "neighbours": {"As": {"As": {"number": 0.957, "median_distance_angstrom": 2.508}, "S": {"number": 0.688, "median_distance_angstrom": 2.278}, "Se": {"number": 0.804, "median_distance_angstrom": 2.425}, "Te": {"number": 0.562, "median_distance_angstrom": 2.643}}, "S": {"As": {"number": 1.979, "median_distance_angstrom": 2.278}}, "Se": {"As": {"number": 1.947, "median_distance_angstrom": 2.425}, "Te": {"number": 0.053, "median_distance_angstrom": 2.588}}, "Te": {"As": {"number": 1.36, "median_distance_angstrom": 2.643}, "Se": {"number": 0.053, "median_distance_angstrom": 2.588}, "Te": {"number": 0.596, "median_distance_angstrom": 2.797}}}, "spectrum": {"note": "Near and below the gap it includes the defect states that so fast a quench leaves.", "photon_energy_ev": [0.3, 0.8, 1.3, 1.8, 2.3, 2.8, 3.3, 3.8, 4.3], "epsilon_2": [0.0, 0.0, 0.253, 2.946, 6.302, 9.342, 10.483, 10.929, 10.91]}, "notes_on_the_results": {"remarks": ["HSE06's highest filled and lowest empty levels at Γ, which may be a defect's, lie 1.30, 1.33, 1.44, 1.53 eV apart in the cells. It puts the six levels on each side of the gap 0.44 eV further apart, on average, than r²SCAN does.", "The cells' own indices are 3.106, 3.150, 3.138, 3.092, and those cells' mean density is 4.452 g/cm³."]}, "run_times": ["melt and quench on a learned NEP in LAMMPS, and an anneal on PET-MAD-S 1.6, 6 runs (100 atoms): 1,164 to 1,198 s each on 4 vCPUs (AMD EPYC).", "r²SCAN+rVV10 relaxation in VASP, 6 runs (100 atoms): 826 to 1,641 s each on 16 vCPUs (AMD EPYC).", "r²SCAN response to a field in VASP, 4 runs (100 atoms): 2,037 to 7,406 s each on 16 vCPUs (AMD EPYC).", "r²SCAN+rVV10 force constants in VASP, 4 runs (100 atoms): 490 to 729 s each on 16 vCPUs (AMD EPYC, Intel Xeon).", "r²SCAN+rVV10 elastic constants in VASP, 6 runs (100 atoms): 923 to 1,245 s each on 16 vCPUs (AMD EPYC).", "HSE06 levels in VASP, 4 runs (100 atoms): 208 to 259 s each on 16 vCPUs (AMD EPYC).", "r²SCAN optical spectrum in VASP, 4 runs (100 atoms): 565 to 2,034 s each on 16 vCPUs (AMD EPYC, Intel Xeon)."]}